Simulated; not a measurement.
{"material": "amorphous Nb₀.₇Hf₀.₃O₂.₃₅ on GaN", "family": "amorphous insulators on GaN and silicon carbide", "design": {"channel": "GaN", "host": "Nb", "guest": "Hf", "share": 0.3, "nitrogen": 0}, "what": "one cell of amorphous Nb₀.₇Hf₀.₃O₂.₃₅", "formula": "Hf9Nb20O68", "method": "Quenched from the melt with the learned potential PET-MAD, which also gave the vibrations, and relaxed with its cell in r²SCAN (our DFT code). The gap with vibrations is from one snapshot, so its difference from the gap at rest is noisy. A gap is at Γ. It passes over one filled level for every 20 anions, and up to as many empty ones that are spread over fewer than ten atoms. The optical permittivity is from r²SCAN in VASP.", "check_against_measurements": {"summary": "Barriers for holes were compared with 18 photoemission values from three groups, mostly of simple oxides on GaN. A change of insulator within one group's values was 0.63 eV off, against 1.03 eV for predicting no change, but among the metal oxides alone it was hardly better than predicting no change. Barriers for electrons failed the same check (1.6 eV off, no better than no change), and oxynitrides, the interface's own dipole and the other properties are unchecked.", "properties": {"barrier for holes": {"bar": "missed, with an error in a change of 0.63 eV, where 0.5 was allowed and predicting no change gives 1.03", "least_change_taken_as_resolved": "0.65 eV"}}, "failed": {"barrier for electrons": "an error in a change of 1.63 eV, against a bar of 0.50 and 1.60 for predicting no change"}}, "known_limit": "Against 12 measured cases on GaN and SiC, ten of this method's conduction edges were within about 0.8 eV, as often high as low. MgO's was about 3 eV too low, and that of an oxide of Al and Ti 1.5 eV too high. So a change in the barrier for electrons between insulators was no better than predicting none.", "caveats": ["By our own rule, a cell is partly crystallised if its cations' strongest Bragg peak is over half a perfect crystal's. Glassy ones have 0.15 to 0.4 of it, and some lie between.", "The hybrid's gaps of these glasses can miss those of real films by about 2 eV either way. Silica's is 9.9 eV against a measured 8.9 (Afanas'ev and Stesmans, 2000), and MgO's barriers on GaN are 2.3 eV for holes and 0.1 for electrons, against a measured 1.2 and 2.8 (Supardan and colleagues, 2019)."], "quench_ps": 13.8, "partly_crystallised": false, "gap_ev": {"r2scan": 3.566, "hse06": 4.583, "dielectric_dependent_pbe0": 5.575, "dielectric_dependent_pbe0_with_vibrations": 5.658}, "cations": {"Hf": {"anions_around": 6.111, "median_bond_angstrom": 2.093}, "Nb": {"anions_around": 5.2, "median_bond_angstrom": 1.94}}, "largest_force_left_ev_angstrom": 0.053, "structure_from_learned_potential": {"lattice_angstrom": [[11.971, 0.0, 0.0], [0.0, 11.971, 0.0], [0.0, 0.0, 11.971]], "sites_fractional": [["O", 0.7185, 0.751, 0.8252], ["Hf", 0.2234, 0.7066, 0.5597], ["O", 0.3735, 0.4326, 0.8269], ["O", 0.4835, 0.6288, 0.944], ["Nb", 0.408, 0.2297, 0.3237], ["O", 0.815, 0.4016, 0.7554], ["O", 0.3775, 0.3854, 0.0676], ["O", 0.2942, 0.2524, 0.2323], ["O", 0.758, 0.1985, 0.8342], ["O", 0.0522, 0.707, 0.3406], ["O", 0.8354, 0.8241, 0.5673], ["O", 0.2619, 0.652, 0.4095], ["O", 0.6979, 0.6195, 0.5753], ["O", 0.9019, 0.8602, 0.1144], ["Hf", 0.7696, 0.8301, 0.9835], ["Nb", 0.6994, 0.0499, 0.4755], ["O", 0.0728, 0.7792, 0.5509], ["O", 0.5659, 0.9445, 0.4771], ["Nb", 0.6676, 0.3219, 0.7686], ["O", 0.6285, 0.4011, 0.6354], ["O", 0.4797, 0.6664, 0.5215], ["O", 0.5911, 0.8051, 0.6613], ["Nb", 0.2199, 0.3396, 0.088], ["Nb", 0.5819, 0.9981, 0.0176], ["Nb", 0.7493, 0.7389, 0.6653], ["O", 0.2125, 0.4859, 0.1959], ["O", 0.7109, 0.0266, 0.642], ["O", 0.2224, 0.5936, 0.6711], ["O", 0.3642, 0.7576, 0.072], ["O", 0.0473, 0.0171, 0.9952], ["O", 0.2422, 0.6068, 0.9085], ["O", 0.435, 0.5904, 0.2367], ["Nb", 0.2953, 0.7454, 0.9346], ["Hf", 0.7644, 0.5391, 0.0995], ["O", 0.208, 0.3542, 0.6673], ["O", 0.1938, 0.1841, 0.0476], ["Nb", 0.2853, 0.3686, 0.5368], ["O", 0.6061, 0.3866, 0.8927], ["O", 0.9198, 0.1985, 0.0016], ["Nb", 0.8963, 0.5212, 0.8073], ["O", 0.2029, 0.4427, 0.4317], ["O", 0.0975, 0.768, 0.1073], ["O", 0.3869, 0.7964, 0.8198], ["O", 0.4318, 0.0759, 0.3241], ["O", 0.5385, 0.2936, 0.2561], ["Nb", 0.95, 0.7638, 0.458], ["O", 0.7039, 0.6944, 0.0704], ["O", 0.4053, 0.4581, 0.5856], ["O", 0.1798, 0.3936, 0.9532], ["O", 0.7605, 0.3698, 0.0754], ["Nb", 0.4709, 0.8189, 0.5279], ["Nb", 0.7704, 0.2205, 0.0499], ["Nb", 0.2966, 0.5313, 0.3128], ["O", 0.0421, 0.4886, 0.7997], ["O", 0.4173, 0.8427, 0.381], ["O", 0.6676, 0.9919, 0.3081], ["O", 0.4845, 0.9974, 0.1333], ["Hf", 0.8347, 0.9995, 0.2426], ["Nb", 0.9797, 0.7421, 0.2068], ["O", 0.9221, 0.8167, 0.9042], ["Hf", 0.4674, 0.4586, 0.9526], ["O", 0.6924, 0.726, 0.3669], ["Nb", 0.7329, 0.5948, 0.4062], ["Hf", 0.5492, 0.4576, 0.2677], ["O", 0.5463, 0.5967, 0.7356], ["Nb", 0.0429, 0.1628, 0.097], ["Hf", 0.5431, 0.7427, 0.8258], ["O", 0.8724, 0.6451, 0.7116], ["Hf", 0.5219, 0.6927, 0.1064], ["Nb", 0.5436, 0.5276, 0.5969], ["Nb", 0.0403, 0.8688, 0.9875], ["O", 0.5765, 0.8301, 0.9761], ["O", 0.719, 0.9542, 0.0961], ["O", 0.5521, 0.8113, 0.2147], ["O", 0.7403, 0.9705, 0.8843], ["Nb", 0.5173, 0.9389, 0.2966], ["O", 0.9008, 0.6174, 0.1738], ["O", 0.5336, 0.0201, 0.8611], ["Nb", 0.6673, 0.0716, 0.7851], ["O", 0.7251, 0.5075, 0.2689], ["O", 0.8488, 0.5496, 0.9511], ["O", 0.9908, 0.0662, 0.2086], ["O", 0.6301, 0.1524, 0.014], ["Hf", 0.2155, 0.4742, 0.7973], ["O", 0.5958, 0.5034, 0.4307], ["O", 0.5771, 0.2015, 0.7303], ["O", 0.5847, 0.5188, 0.1055], ["O", 0.7885, 0.1565, 0.1855], ["O", 0.4013, 0.4171, 0.3566], ["O", 0.8871, 0.621, 0.4558], ["O", 0.1711, 0.8391, 0.9045], ["O", 0.3315, 0.8295, 0.5951], ["O", 0.6451, 0.182, 0.4636], ["O", 0.343, 0.2363, 0.4764], ["O", 0.8408, 0.048, 0.4057], ["O", 0.9038, 0.8475, 0.3261], ["O", 0.0666, 0.3061, 0.1551]]}, "structure_after_r2scan": {"lattice_angstrom": [[11.964, -0.325, 0.252], [-0.325, 12.062, 0.092], [0.252, 0.092, 11.689]], "sites_fractional": [["O", 0.7167, 0.7599, 0.8222], ["Hf", 0.2448, 0.7072, 0.5605], ["O", 0.3646, 0.4546, 0.8369], ["O", 0.4905, 0.6235, 0.9583], ["Nb", 0.3883, 0.2187, 0.3364], ["O", 0.8189, 0.3986, 0.7376], ["O", 0.372, 0.3783, 0.0718], ["O", 0.2832, 0.2354, 0.2366], ["O", 0.7593, 0.2073, 0.8453], ["O", 0.0549, 0.6883, 0.326], ["O", 0.8471, 0.826, 0.5536], ["O", 0.2586, 0.6489, 0.4032], ["O", 0.6777, 0.6477, 0.5587], ["O", 0.9053, 0.8505, 0.1039], ["Hf", 0.7694, 0.8229, 0.9836], ["Nb", 0.7207, 0.0506, 0.4749], ["O", 0.0868, 0.7621, 0.5407], ["O", 0.5673, 0.9601, 0.4894], ["Nb", 0.6673, 0.3265, 0.7473], ["O", 0.6197, 0.4208, 0.6316], ["O", 0.4377, 0.6794, 0.5568], ["O", 0.5864, 0.8145, 0.6694], ["Nb", 0.2126, 0.3321, 0.0943], ["Nb", 0.5947, 0.9982, 0.0291], ["Nb", 0.747, 0.752, 0.658], ["O", 0.2032, 0.476, 0.2004], ["O", 0.7349, 0.0162, 0.6435], ["O", 0.2248, 0.594, 0.673], ["O", 0.3621, 0.7575, 0.0817], ["O", 0.0182, 0.0265, 0.9673], ["O", 0.2211, 0.6222, 0.9171], ["O", 0.4309, 0.581, 0.238], ["Nb", 0.2752, 0.7582, 0.9526], ["Hf", 0.7563, 0.5335, 0.0972], ["O", 0.195, 0.3558, 0.687], ["O", 0.1846, 0.183, 0.0375], ["Nb", 0.2713, 0.3652, 0.5493], ["O", 0.5931, 0.3724, 0.8768], ["O", 0.9487, 0.231, 0.9688], ["Nb", 0.8871, 0.5277, 0.7936], ["O", 0.1887, 0.4393, 0.4465], ["O", 0.1055, 0.7733, 0.0847], ["O", 0.3844, 0.792, 0.8369], ["O", 0.4245, 0.0698, 0.3406], ["O", 0.5265, 0.2856, 0.2762], ["Nb", 0.9641, 0.7507, 0.4519], ["O", 0.6967, 0.6888, 0.0767], ["O", 0.3983, 0.4524, 0.593], ["O", 0.1683, 0.3978, 0.9652], ["O", 0.777, 0.3679, 0.0652], ["Nb", 0.4661, 0.8401, 0.5552], ["Nb", 0.7985, 0.2276, 0.0174], ["Nb", 0.2841, 0.5214, 0.3193], ["O", 0.0332, 0.5112, 0.8062], ["O", 0.4208, 0.8428, 0.4024], ["O", 0.674, 0.9988, 0.3097], ["O", 0.4886, 0.998, 0.1447], ["Hf", 0.8498, 0.9875, 0.231], ["Nb", 0.9883, 0.7357, 0.1936], ["O", 0.9233, 0.8115, 0.8892], ["Hf", 0.4707, 0.4556, 0.9554], ["O", 0.7203, 0.7191, 0.3287], ["Nb", 0.7319, 0.5947, 0.3975], ["Hf", 0.5381, 0.4491, 0.2732], ["O", 0.5496, 0.6003, 0.7427], ["Nb", 0.0321, 0.1566, 0.0898], ["Hf", 0.5387, 0.7421, 0.8377], ["O", 0.855, 0.6469, 0.6948], ["Hf", 0.5139, 0.6946, 0.1199], ["Nb", 0.5278, 0.5443, 0.5983], ["Nb", 0.0347, 0.8807, 0.969], ["O", 0.5802, 0.8308, 0.9821], ["O", 0.7243, 0.9412, 0.1031], ["O", 0.5465, 0.8146, 0.2275], ["O", 0.7552, 0.9753, 0.8892], ["Nb", 0.5198, 0.9449, 0.3083], ["O", 0.8998, 0.6143, 0.1588], ["O", 0.5513, 0.0256, 0.8669], ["Nb", 0.6876, 0.0703, 0.787], ["O", 0.7172, 0.4909, 0.2727], ["O", 0.8198, 0.5556, 0.9326], ["O", 0.0137, 0.0369, 0.196], ["O", 0.6523, 0.1445, 0.0367], ["Hf", 0.2069, 0.4833, 0.81], ["O", 0.5744, 0.5263, 0.4283], ["O", 0.6062, 0.192, 0.7048], ["O", 0.5831, 0.4973, 0.1057], ["O", 0.8453, 0.1395, 0.1434], ["O", 0.3834, 0.4076, 0.3638], ["O", 0.8818, 0.6129, 0.4571], ["O", 0.1775, 0.868, 0.897], ["O", 0.3237, 0.8543, 0.6133], ["O", 0.6944, 0.1884, 0.4721], ["O", 0.3163, 0.2293, 0.4909], ["O", 0.8583, 0.0384, 0.3938], ["O", 0.9263, 0.8387, 0.3172], ["O", 0.0619, 0.288, 0.1692]]}, "run_times": ["r²SCAN and HSE06 on the channel's crystal in our DFT code (4 atoms): 11 s on 16 vCPUs (Intel Xeon).", "melt, quench and vibrations of the glass with PET-MAD, 6 runs (97 atoms): 1,146 to 1,656 s each on 4 vCPUs (Intel Xeon).", "r²SCAN relaxation of the glass in our DFT code, 6 runs (97 atoms): 334 to 784 s each on 16 vCPUs (AMD EPYC).", "levels of the glass in our DFT code, once with HSE06 and twice with dielectric-dependent PBE0, 6 runs (97 atoms): 303 to 665 s each on 16 vCPUs (AMD EPYC, Intel Xeon).", "melt and quench of the insulator on the channel with PET-MAD, 10 runs (281 atoms): 1,244 to 2,333 s each on 16 vCPUs (AMD EPYC).", "r²SCAN relaxation of the stack in our DFT code, 10 runs (371 atoms): 464 to 2,233 s each on 16 vCPUs (AMD EPYC, Intel Xeon)."]}